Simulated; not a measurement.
{"formula": "SrGa3Al4", "space_group": "P4/mmm", "property": "plasma frequency and Fermi velocity", "method": {"name": "r²SCAN", "program": "The DFT code and BoltzTraP2 26.3.1", "known_error": "In our tests on 28 metals, its plasma frequencies missed the measured ones by 13% in the median and were mostly too high, most of all in the magnets Fe and FeSn, at 1.7 and 2.6 times the measured."}, "notes": ["BoltzTraP2 interpolated the bands from 2040 irreducible k-points. The sums over the Fermi surface are at 300 K, without spin–orbit coupling. The plasma frequency is Drude's, unscreened. All electrons are taken to have one mean free path λ, which isn't calculated. Correlations that make electrons heavier are left out."], "values": {"plasma_frequency_eV": 4.67, "rms_fermi_velocity_1e5_m_per_s": 9.83, "resistivity_times_mean_free_path_1e-16_ohm_m2": 24.7, "lowest_plasma_frequency_eV": 2.16, "highest_plasma_frequency_eV": 5.52, "resistivity_times_mean_free_path_along_best_axis_1e-16_ohm_m2": 18.7, "resistivity_times_mean_free_path_along_worst_axis_1e-16_ohm_m2": 67.3}, "structure": {"cell": {"a": 4.496, "c": 7.976}, "sites": [["Sr", "1a", 0, 0, 0], ["Ga", "1b", 0, 0, 0.5], ["Ga", "2h", 0.5, 0.5, 0.1586], ["Al", "4i", 0, 0.5, 0.3276]], "relaxed_in": "r²SCAN", "starting_structure": "a calculated one from the Alexandria database"}, "ground_state": {"method": "r²SCAN", "program": "dft", "energy_above_hull_meV_per_atom": 46, "magnetic_order": "none"}, "notes_on_the_results": {"notes": ["The plasma frequency is 5.52 eV in the ab plane and 2.16 along c, with a root mean square of 4.67. On their own k-mesh, these sums have 0.17 states per eV and atom at the Fermi level.", "The resistivity times λ is 18.7 × 10⁻¹⁶ Ω m² in the ab plane and 67.3 along c, with a harmonic mean of 24.7."]}, "run_times": {"this_property": ["r²SCAN single point with band energies, 2 runs (8 atoms, 294 k-points): 15 s (bands at 56 k-points) and 16 s (bands at 135 k-points) on 4 vCPUs (AMD EPYC).", "r²SCAN single point with band energies, 7 runs (8 atoms, 294 k-points): from 7 s (bands at 315 k-points) to 26 s (bands at 2,040 k-points) on 16 vCPUs (AMD EPYC), summing to 79 s.", "BoltzTraP2, band interpolation and Boltzmann transport, 5 runs (8 atoms, 5 bands): from 7 s (56 irreducible k-points) to 47 s (2,040 irreducible k-points) on 4 vCPUs (AMD EPYC), summing to 86 s.", "Together these used 29 vCPU-minutes."]}}